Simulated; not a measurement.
{"formula": "Ba3LaTa3O12", "space_group": "R3m", "property": "relaxed structure and formation energy", "method": {"name": "r²SCAN", "program": "dft", "known_error": "On oxides and halides in our tests, it missed measured formation enthalpies by 0.07 eV per atom and volumes by 1% on average. Its competing phases and elements may have used any of our builds. Put on one zero, their energies agreed within 0.13 meV per atom in nine of ten, but about one magnetic run in fifty ended in another state."}, "notes": ["A learned potential took the relaxation's first steps, and DFT finished it. No distortion of lower symmetry was looked for, except any that an order of spins or orbitals brings, so the crystal may be unstable against one.", "The values with spin–orbit coupling rest on a further run, with no atom moved. All the others leave it out.", "The hull is built from a list of measured and predicted phases of these elements, in the same method. Most of those were relaxed by a learned potential and then loosely by DFT, which in a few left the potential's cell as it was.", "In our tests the cohesive energies of 22 transition metals missed by 0.4 eV per atom on average, and a compound carries its elements' errors in proportion.", "A label such as Ba1 counts that element's sites, in the structure's order.", "The formation energy is relative to bcc Ba, double hcp La, bcc Ta and O₂ molecules.", "Our list of phases has no other structure of this formula, so none was compared.", "The relaxed crystal is itself among the listed phases, one from the Materials Project.", "In a wide-gap oxide of Ti, V, Nb, Ta, Mo or W, the gap in r²SCAN is typically 0 to 15% below the measured edge of absorption, by our tests."], "structure": {"cell": {"a": 5.751, "c": 27.678}, "sites": [["Ba", "3a", 0, 0, 0], ["Ba", "3a", 0, 0, 0.1546], ["Ba", "3a", 0, 0, 0.5776], ["La", "3a", 0, 0, 0.722], ["Ta", "3a", 0, 0, 0.2901], ["Ta", "3a", 0, 0, 0.4434], ["Ta", "3a", 0, 0, 0.8664], ["O", "9b", 0.1662, 0.8338, 0.3241], ["O", "9b", 0.1656, 0.8344, 0.9091], ["O", "9b", 0.1685, 0.8315, 0.078], ["O", "9b", 0.1689, 0.8311, 0.4934]], "relaxed_in": "r²SCAN", "before_relaxation": {"source": "a calculated one from the Materials Project", "space_group": "R3m", "cell": {"a": 5.812, "c": 27.94}, "sites": [["Ba", "3a", 0, 0, 0], ["Ba", "3a", 0, 0, 0.1549], ["Ba", "3a", 0, 0, 0.5772], ["La", "3a", 0, 0, 0.7208], ["Ta", "3a", 0, 0, 0.2902], ["Ta", "3a", 0, 0, 0.4432], ["Ta", "3a", 0, 0, 0.8662], ["O", "9b", 0.1659, 0.8341, 0.3248], ["O", "9b", 0.1657, 0.8343, 0.9095], ["O", "9b", 0.1683, 0.8317, 0.0781], ["O", "9b", 0.1691, 0.8309, 0.4936]]}}, "values": {"formation_energy_eV_per_atom": -3.338, "energy_above_hull_meV_per_atom": 42, "cohesive_energy_eV_per_atom": 6.92, "band_gap_eV": 3.8, "gap_is_direct": false, "least_direct_gap_eV": 3.81, "density_g_per_cm3": 8.08, "volume_Å3_per_atom": 13.91, "magnetic_order": "none", "formation_energy_with_spin_orbit_eV_per_atom": -3.335, "band_gap_with_spin_orbit_eV": 3.7, "least_direct_gap_with_spin_orbit_eV": 3.7, "dimensions_of_bonding": 3, "is_polar": true, "nearest_neighbours_Å": {"Ta–O": 1.87, "La–O": 2.44, "Ba–O": 2.7}, "neighbours": {"Ba1": "12 O (3 at 2.73, 6 at 2.89 and 3 at 3.01 Å) [BaO₁₂ anticuboctahedron]", "Ba2 and Ba3": "12 O at 2.70 to 2.95 Å [BaO₁₂ cuboctahedron]", "La": "12 O (3 at 2.44, 6 at 2.94 and 3 at 3.33 Å) [LaO₁₂ anticuboctahedron]", "Ta1 and Ta3": "6 O at 1.90 to 2.13 Å [TaO₆ octahedron, uneven bonds, angles 86 to 98°]", "Ta2": "6 O (3 at 1.87 and 3 at 2.18 Å) [TaO₆ octahedron, uneven bonds, angles 84 to 99°]", "O1": "1 Ta at 1.90 Å, 1 La at 2.44 Å and 3 Ba (1 at 2.77 and 2 at 2.89 Å)", "O2": "2 Ta at 2.03 and 2.13 Å (177° apart) and 4 Ba (2 at 2.88, 1 at 2.95 and 1 at 3.01 Å)", "O3": "1 Ta at 1.87 Å, 2 Ba at 2.70 and 2.73 Å and 2 La at 2.94 Å", "O4": "2 Ta at 1.97 and 2.18 Å (174° apart), 3 Ba at 2.88 Å and 1 La at 3.33 Å"}, "shortest_distances_of_other_pairs_Å": {"Ba–Ta": 3.53, "La–Ta": 3.65, "Ba–La": 3.66}, "lowest_mixture_of_other_formulas": [{"formula": "Ba5Ta4O15", "space_group": "P-3m1", "share_of_atoms": 0.758, "formation_energy_eV_per_atom": -3.315, "structure_is_from": "the Materials Project"}, {"formula": "LaTaO4", "space_group": "P2_1/c", "share_of_atoms": 0.126, "formation_energy_eV_per_atom": -3.521, "structure_is_from": "the Materials Project"}, {"formula": "La3TaO7", "space_group": "Cmcm", "share_of_atoms": 0.116, "formation_energy_eV_per_atom": -3.646, "structure_is_from": "the Materials Project"}], "energy_above_that_mixture_meV_per_atom": 42}, "notes_on_the_results": {"notes": ["Through its 12 O, Ba1 shares faces with 4 Ba, 3 La and 4 Ta, and corners with 9 Ba and 3 Ta. Through its 12 O, Ba2 shares faces with 4 Ba, 3 La and 7 Ta, and corners with 9 Ba. Through its 12 O, Ba3 shares faces with 6 Ba, 1 La and 7 Ta, and corners with 6 Ba and 3 La. Through its 12 O, La shares faces with 7 Ba and 4 Ta, and corners with 3 Ba, 6 La and 3 Ta. Through its 6 O, Ta1 shares faces with 7 Ba, and corners with 3 La and 3 Ta (Ta–O–Ta 177°). Through its 6 O, Ta2 shares faces with 4 Ba and 3 La, and corners with 3 Ba and 3 Ta (Ta–O–Ta 174°). Through its 6 O, Ta3 shares faces with 7 Ba and 1 La, and corners with 6 Ta (Ta–O–Ta 174 to 177°).", "No moments survive from a start with parallel spins.", "The band gap is indirect, from Γ to the zone-boundary point k = (0, 0, 1.5). The least direct gap lies at Γ. Here k is in the reciprocal axes of the conventional cell."]}, "run_times": {"relaxation_and_ground_state": ["r²SCAN single point, 3 runs (19 atoms): from 12 s (36 k-points) to 28 s (196 k-points) on 4 vCPUs (AMD EPYC), summing to 59 s.", "r²SCAN relaxation (19 atoms, 32 k-points, 8 steps): 21 s on 4 vCPUs (AMD EPYC).", "r²SCAN single point with band energies, 2 runs (19 atoms, 32 k-points): 18 s (bands at 17 k-points) and 27 s (bands at 39 k-points) on 4 vCPUs (AMD EPYC).", "r²SCAN+SOC single point with band energies (19 atoms, 36 k-points, bands at 10 k-points): 16 s on 16 vCPUs (AMD EPYC).", "Together these used 13 vCPU-minutes."]}}